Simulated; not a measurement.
{"formula": "FeCu4Al5", "space_group": "P4/mmm", "property": "orbital make-up of the electronic states", "method": {"name": "r²SCAN, with Löwdin's projections of the states", "program": "our DFT code", "known_error": "In our tests on 61 crystals, our DFT code and VASP agreed within 0.05 eV on a centre and 1 point on a share nine times in ten, but another choice of orbitals often changes a share by 10 to 60% of itself, and typically moves a centre by 0.1 eV, or by 0.3 for an early metal's d and 0.7 for a metal's p."}, "notes": ["Our DFT code projects the states on free atoms' orbitals, made orthogonal by Löwdin's method, and our own script averages over energy, so counts and shares are approximate.", "A shell's centre is the mean energy of the middle 80% of its filled states, over all its element's atoms, and its marks are the means around their 10% and 90% points. Its count includes its share of the bonds, so a formally empty shell has one too.", "Energies are from the Fermi level, and states are counted down to −12 eV, or −17 for Al 3p. A shell may have gaps between its marks, so its centre is a mean and needn't be a level. Weight in a distant band can pull a mark far out, and the centre too.", "Densities of states are of both spins, and are converged to about 5%, except beside narrow peaks and in dips. Those at the Fermi level are averaged over about 0.1 eV, so beside a steep edge they take in its tail.", "The remaining notes are on the crystal's structure and ground state.", "r²SCAN puts the magnetic metals Cr, Fe and Co too low in energy beside many of their compounds, so one that has been made can seem unstable, most of all where that element is among its competing phases.", "r²SCAN can give a metal moments that are too large, or that the real one lacks, and can choose the wrong order."], "caution": "Some of these results are doubtful; see the notes after them.", "values": {"filled_shells": {"Fe 3d": {"electrons_per_atom": 7.2, "centre_eV": -1.71, "lower_mark_eV": -3.8, "upper_mark_eV": -0.6}, "Cu 3d": {"electrons_per_atom": 9.7, "centre_eV": -4.52, "lower_mark_eV": -5.7, "upper_mark_eV": -3.4}, "Al 3p": {"electrons_per_atom": 2.5, "centre_eV": -4.72, "lower_mark_eV": -8.9, "upper_mark_eV": -1.2}}, "states_at_the_fermi_level_per_eV_per_atom": 0.2, "mean_states_per_eV_per_atom_in_ranges_from_the_fermi_level": {"−1.5 to 0 eV": 0.42, "−0.3 to 0 eV": 0.2, "0 to 0.3 eV": 0.23, "0 to 1.5 eV": 0.35}, "shares_at_the_fermi_level_percent": {"Al 3p": 32, "Fe 3d": 17, "Cu 3d": 10, "the rest": 42}, "states_at_the_fermi_level_per_eV_per_atom_of_its_element": {"Fe 3d": 0.33, "Cu 3d": 0.048, "Al 3p": 0.13}}, "structure": {"cell": {"a": 2.94, "c": 14.63}, "sites": [["Fe", "1a", 0, 0, 0], ["Cu", "2g", 0, 0, 0.1954], ["Cu", "2g", 0, 0, 0.4002], ["Al", "1d", 0.5, 0.5, 0.5], ["Al", "2h", 0.5, 0.5, 0.0905], ["Al", "2h", 0.5, 0.5, 0.2964]], "relaxed_in": "r²SCAN", "starting_structure": "a calculated one from the Alexandria database"}, "ground_state": {"method": "r²SCAN", "program": "our DFT code", "energy_above_hull_meV_per_atom": 35, "magnetic_order": "antiferromagnetic"}, "notes_on_the_results": {"notes": ["Within 1.5 eV of the Fermi level the density of states, per eV and atom and averaged over about 0.1 eV, is highest (0.72) at −0.75 eV. Within 1.5 eV of the Fermi level it is lowest (0.20) at the Fermi level.", "The rest of the states lies in shells that aren't named, such as most elements' outer s, or in no orbital, as between the atoms. At the Fermi level it is so large that the named shells are a poor description. Most metals' empty p shells aren't projected on, so their neighbours' counts and shares take in part of that weight."]}, "run_times": {"this_property": ["Our DFT code, r²SCAN single point with density of states, 2 runs (20 atoms, 9×9×9 k-mesh, 16×16×16 k-mesh for the density of states, spin-polarised): 98 s to 1.7 min each on 16 vCPUs (AMD EPYC)."]}}